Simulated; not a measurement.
{"formula": "HfTiSe4", "space_group": "P2/m", "property": "refractive index and optical absorption", "method": {"name": "r²SCAN+rVV10 by independent particles, moved to HSE06's gap, without excitons, local fields, phonons or spin–orbit coupling", "program": "dft", "known_error": "In our tests on 54 crystals with direct gaps over 1.2 eV, it missed the refractive index measured below the gap by 3% on average, while Abbe numbers were about a quarter too high, and absorption near the edge was often only half the measured."}, "caution": "Some of these results are doubtful; see the notes after them.", "structure": {"cell": {"a": 6.129, "b": 3.657, "c": 6.335, "beta": 90.04}, "sites": [["Hf", "1a", 0, 0, 0], ["Ti", "1f", 0, 0.5, 0.5], ["Se", "2m", 0.2472, 0, 0.3429], ["Se", "2n", 0.2543, 0.5, 0.8241]], "relaxed_in": "r²SCAN+rVV10", "starting_structure": "a calculated one from the Materials Project"}, "values": {"refractive_index_at_long_wavelengths": 3.81, "electronic_permittivity": 14.5, "refractive_index_at_589_nm": 3.97, "refractive_index_at_589_nm_by_polarisation": {"nearly perpendicular to the bc plane": 3.02, "at 4° from c": 4.27, "along b": 4.49}, "birefringence_at_long_wavelengths": 0.993, "birefringence_at_589_nm": 1.473, "abbe_number": null, "onset_of_direct_absorption_at_1_per_μm_eV": 0.63, "onset_above_band_gap_eV": 0.16, "onset_of_direct_absorption_at_10_per_μm_eV": 1.3, "direct_absorption_at_589_nm_per_μm": 51, "efficiency_of_an_ideal_solar_cell_0.5_μm_thick_by_direct_absorption_percent": 11.6}, "ground_state": {"method": "r²SCAN+rVV10", "program": "dft", "energy_above_hull_meV_per_atom": 15, "magnetic_order": "none"}, "notes_on_the_results": {"notes": ["Every transition is moved up by 0.41 eV, which makes the least direct gap 0.61 eV, as in HSE06. The band gap in HSE06 is 0.47 eV, and without phonons nothing is absorbed between the two.", "The transition across r²SCAN+rVV10's least direct gap, at Γ, is weak: its Kane energy 2|p|²/m is 0.31 eV, as a mean over polarisations. That is summed over the 2 transitions within about 0.03 eV of the lowest. The first transition at that point whose mean Kane energy is 1 eV or more lies 0.45 eV higher.", "Some polarisation reaches 1 per μm at 0.62 eV, and at 1.09 eV all of them do, a spread of 0.47 eV. The first polarisation lies along b and the last along a, 90° apart.", "Up to 8 eV, the mean ε₂, smoothed, has peaks of 2.6 at 0.8 eV, 19 at 2.1 eV, 9.6 at 4.2 eV and 7.9 at 5.6 eV.", "Light of 589 nm lies above the direct gap, so the index there is the real part of a complex one, which we haven't tested and which can change fast with the wavelength. The mean index doesn't rise from 656 nm to 486, where it is 4.62 and 2.23, so it has no Abbe number.", "Sunlight (AM1.5G) offers 66.8 mA/cm² above the band gap of 0.47 eV, of which a film 500 nm thick on a mirror, with no reflection at its front, absorbs 60.0 by direct transitions. With only the radiative loss of a perfect absorber with that gap, a film's efficiency would be 11.6%. That is as uncertain as the absorption near the edge.", "The shift exceeds the gap that it corrects, so the strength of the absorption near the edge is uncertain. Local fields would lower the index and the absorption most for light polarised perpendicular to its layers. In our tests on four layered semiconductors, that index less the one within the layers was 0.2 to 0.6 too high, so a large birefringence may be half the real one, and a small one many times too small or of the wrong sign.", "Spin–orbit coupling, which is left out, narrows the least direct gap by 0.19 eV, and may move the onsets by as much. A solar cell's efficiency could be far from this one.", "The onsets share the error of HSE06's gap. In our tests on 27 semiconductors to which it gave under 1 eV, HSE06 missed the measured gap by 0.2 eV on average.", "The remaining notes are on the crystal's structure and ground state.", "In r²SCAN+rVV10, a gap as narrow as this crystal's is often half the real one, or less."]}, "run_times": {"this_property": ["HSE06 single point with band energies, 2 runs (6 atoms, 108 k-points): 24 s (bands at 7 k-points) and 29 s (bands at 5 k-points) on 16 vCPUs (AMD EPYC).", "HSE06 single point (6 atoms, 108 k-points): 51 s on 16 vCPUs (AMD EPYC).", "r²SCAN+rVV10 single point with independent-particle optics, 2 runs (6 atoms, 400 k-points): 37 s (1 k-point for the optics, 19 empty bands) and 41 min (37 empty bands) on 4 vCPUs (AMD EPYC).", "Together these used 3.2 vCPU-hours."]}}